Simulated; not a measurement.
{"formula": "La2Pt6SnSi", "space_group": "Pmmn", "property": "Bader charges", "method": {"name": "r²SCAN, with Bader's analysis of the density", "program": "our DFT code", "known_error": "In our tests on over 100 crystals, our DFT code's and VASP's mean charges of an element differed by 0.01 e in the median, and by about 0.3 e at most, in perchlorates, where our DFT code's match a calculation with all the electrons."}, "notes": ["Sites are numbered by element in the order of the structure's list, and are given only where an element's atoms differ by 0.05 e or more.", "A Bader charge is not an oxidation state: in a salt it's usually smaller, and in an alloy it also counts how the atoms share the space.", "Our own script averages the atoms' charges, and gives any maximum of the density on a bond between two like atoms of a non-metal or metalloid to those atoms.", "Electrons between the atoms, as in an electride, count as an atom's unless the density has a maximum there.", "The values leave out spin–orbit coupling."], "structure": {"origin_choice": 2, "cell": {"a": 5.585, "b": 8.699, "c": 8.588}, "sites": [["La", "4e", 0.25, 0.0027, 0.2297], ["Pt", "4e", 0.25, 0.5025, 0.6034], ["Pt", "4f", 0.0016, 0.25, 0.5], ["Pt", "4f", 0.5075, 0.25, 0.0353], ["Sn", "2a", 0.25, 0.25, 0.7799], ["Si", "2b", 0.25, 0.75, 0.7361]], "relaxed_in": "r²SCAN", "starting_structure": "a calculated one from the Alexandria database"}, "values": {"mean_charges_e": {"La": 1.76, "Pt": -0.9, "Sn": 0.56, "Si": 1.34}, "charges_of_unlike_sites_e": {"Pt1": -0.87, "Pt2": -0.65, "Pt3": -1.19}, "mean_basin_volumes_Å3": {"La": 21.2, "Pt": 22.8, "Sn": 19.8, "Si": 9.8}}, "ground_state": {"method": "r²SCAN", "program": "our DFT code", "energy_above_hull_meV_per_atom": 57, "magnetic_order": "none"}, "run_times": {"this_property": ["Our DFT code, r²SCAN single point with Bader charges (20 atoms, 224 k-points): 51 s on 16 vCPUs (Intel Xeon)."]}}